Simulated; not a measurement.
{"formula": "Co2PdGa3", "space_group": "P4/mmm", "property": "magnetic ordering temperature, exchange couplings and magnons", "method": {"name": "r²SCAN linear response, with a classical Monte Carlo", "program": "The DFT code and UppASD 6.0.2"}, "notes": ["The spins are turned slightly, with all the electrons free to relax, and the energy is mapped on E = −Σ J e·e over pairs of unit vectors, so a positive J favours parallel spins.", "The model leaves out anisotropy, which can hold a collinear order against a small gain.", "The Curie–Weiss temperature is much rougher than an ordering temperature, and can have the wrong sign where couplings compete.", "A coupling's neighbours are the number of such pairs that an atom of its first site has, on average.", "The remaining notes are on the crystal's structure and ground state.", "r²SCAN puts the magnetic metals Cr, Fe and Co too low in energy beside many of their compounds, so one that has been made can seem unstable, most of all where that element is among its competing phases.", "r²SCAN can give a metal moments that are too large, or that the real one lacks, and can choose the wrong order."], "caution": "Some of these results are doubtful; see the notes after them.", "structure": {"cell": {"a": 2.929, "c": 8.836}, "sites": [["Co", "2g", 0, 0, 0.3395], ["Pd", "1a", 0, 0, 0], ["Ga", "1d", 0.5, 0.5, 0.5], ["Ga", "2h", 0.5, 0.5, 0.1887]], "relaxed_in": "r²SCAN", "starting_structure": "a calculated one from the Alexandria database"}, "values": {"curie_temperature_K": null, "mean_field_temperature_K": null, "curie_weiss_temperature_K": 303, "model_keeps_the_order": false, "magnon_bandwidth_meV": null, "mean_spins_with_what_they_induce_μB": {"Co": 0.82}, "chief_couplings": [{"pair": "Co–Co", "distance_Å": 2.84, "neighbours": 1, "J_meV": 41.6}, {"pair": "Co–Co", "distance_Å": 2.93, "neighbours": 4, "J_meV": 13.2}, {"pair": "Co–Co", "distance_Å": 4.08, "neighbours": 4, "J_meV": -8.4}, {"pair": "Co–Co", "distance_Å": 4.14, "neighbours": 4, "J_meV": -5.4}, {"pair": "Co–Co", "distance_Å": 5.86, "neighbours": 4, "J_meV": 7.4}, {"pair": "Co–Co", "distance_Å": 6.0, "neighbours": 1, "J_meV": 10.6}]}, "ground_state": {"method": "r²SCAN", "program": "dft", "energy_above_hull_meV_per_atom": 41, "magnetic_order": "ferromagnetic"}, "notes_on_the_results": {"notes": ["In this calculation it is a metal.", "All of one atom's couplings add up to: Co +78.4 meV. The model fades them out between 12 and 24 Å, and each sum is of the faded ones, though the chief couplings are given whole.", "Cooled in UppASD, the model ends in another collinear order, 23 meV per spin below this order. That gain is 37.0% of the cooled state's energy. In that state the Co–Co pairs at 2.93 Å that are parallel in this order have a mean cosine of 0.00, and the Co–Co pairs at 4.14 Å that are parallel in this order have a mean cosine of −1.00.", "In a classical Monte Carlo (UppASD) the cooled state orders at 380 K, against 482 K in mean field. Since that state isn't the collinear order that was calculated, neither of its temperatures is given as a value. Couplings from small turns may not hold so far from the calculated order, so they suggest only that turning some spins would lower it. Moments this small change their size as they turn, which the model leaves out, so the temperatures may be wrong by a factor of two or more.", "The response is on a k-mesh of 1,152 points, with a smearing of 0.1 eV.", "A metal's distant couplings converge slowly. In our test on 142 metals of up to 16 atoms, by the force theorem, a k-mesh 1.5 times as fine, with the couplings faded out by 36 Å, changed the mean-field temperature by a median 1%. It changed those stiffnesses and magnon speeds that we would give as values by a median 3%, and one in ten by over 14%, and it reversed the order's stability against small turns in 9 of the metals."]}, "run_times": {"this_property": ["r²SCAN single point (6 atoms, 243 k-points, spin-polarised, light settings): 6 s on 4 vCPUs (AMD EPYC).", "r²SCAN single point with exchange couplings (6 atoms, 1,152 k-points, spin-polarised): 5.6 min on 8 vCPUs (Intel Xeon).", "UppASD, classical Heisenberg Monte Carlo temperature scan with the model's ground state (2 spins and 1,546 couplings per cell, supercells of some thousands of spins): 7.7 min on 4 vCPUs (AMD EPYC).", "Together these used 76 vCPU-minutes."]}}